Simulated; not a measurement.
{"formula": "CaCrO4", "space_group": "I4_1/amd", "property": "surface energy and band edges", "of": {"face": "(1 0 0)", "termination": "O, with CaCrO2 at 1.30 Å beneath it as cut"}, "method": {"name": "r²SCAN on a slab, with HSE06 for the band edges that are marked so", "program": "dft", "known_error": "In our tests on ten faces, ionisation energies were on average 0.4 eV off in HSE06 and 0.8 in r²SCAN, and up to 1.1 and 1.7 too low (MgO), and seven faces' affinities 0.3 and 0.4 eV off on average, and up to 0.9 and 1.2; the surface energy is untested."}, "notes": ["The band edges are the crystal's own, and leave out the face's states in the gap.", "The cut breaks 8.8 Ca–O (2.38 Å) bonds per nm², for the two new faces together.", "The slab is bare and stoichiometric. A learned potential (PET-OMat) chose its cut and starting positions, from which r²SCAN relaxed it, with its middle held. A reconstruction may have been missed.", "The remaining notes are on the crystal's structure and ground state.", "In a chromate or an alkali metal's vanadate, the gap in r²SCAN can be too wide, as four were by 15 to 23% in our tests."], "values": {"surface_energy_J_per_m2": 0.37, "ionisation_energy_eV": 7.9, "electron_affinity_eV": 5.3, "ionisation_energy_hse06_eV": 8.62, "electron_affinity_hse06_eV": 4.92, "gap_at_face_eV": 2.42, "filled_surface_states_above_valence_top_eV": 0.18, "tensile_surface_stress_averaged_over_directions_N_per_m": 0.7, "outer_atoms_move_out_from_slab_middle_A": {"O": -0.02}}, "structure": {"origin_choice": 2, "cell": {"a": 7.23, "c": 6.254}, "sites": [["Ca", "4a", 0, 0.75, 0.125], ["Cr", "4b", 0, 0.25, 0.375], ["O", "16h", 0, 0.0702, 0.2154]], "relaxed_in": "r²SCAN", "starting_structure": "a measured one from the Crystallography Open Database", "slab": {"atoms": 60, "thickness_A": 18.1, "surface_cell": {"a": 6.25, "b": 7.23, "gamma": 90.0}}}, "ground_state": {"method": "r²SCAN", "program": "dft", "energy_above_hull_meV_per_atom": 0, "magnetic_order": "none"}, "run_times": {"this_property": ["The learned potential PET-OMat, first guess at the structure, which DFT may not use (12 atoms): 13 s on 4 vCPUs (Intel Xeon).", "The learned potential PET-OMat, screening and relaxations of candidate slabs, 3 runs (at most 128 atoms): from 78 s (1 face) to 8.5 min (13 faces) on 16 vCPUs (AMD EPYC), summing to 12 min.", "r²SCAN relaxation in a fixed cell, 8 runs (9 k-points, cell with vacuum): from 10 s (36 atoms, 5 steps) to 23 s (60 atoms, 5 steps) on 16 vCPUs (AMD EPYC), summing to 2.1 min.", "r²SCAN single point, 8 runs: from 11 s (12 atoms, 96 k-points) to 37 s (36 atoms, 12 k-points, cell with vacuum) on 4 vCPUs (AMD EPYC), summing to 2.9 min.", "r²SCAN single point, 7 runs (cell with vacuum): from 10 s (36 atoms, 16 k-points) to 23 s (48 atoms, 16 k-points) on 16 vCPUs (AMD EPYC), summing to 1.9 min.", "r²SCAN single point with band energies, 4 runs (cell with vacuum): from 30 s to 46 s (both of those: 60 atoms, 16 k-points, bands at 24 k-points) on 16 vCPUs (AMD EPYC), summing to 2.5 min.", "r²SCAN single point with band energies, 2 runs (12 atoms, bands at 1 k-point): 7 s (4×4×4 k-mesh) and 7 s (45 k-points) on 4 vCPUs (AMD EPYC).", "HSE06 single point (12 atoms, 4×4×4 k-mesh): 9 s on 16 vCPUs (AMD EPYC).", "HSE06 single point, 4 runs (36 atoms, cell with vacuum): from 3.9 min (4 k-points) to 7.9 min (9 k-points) on 16 vCPUs (AMD EPYC), summing to 21 min.", "Together these used 11 vCPU-hours.", "These runs were for 4 cuts of its faces together."]}}